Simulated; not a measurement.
{"formula": "Y5S4", "space_group": "R-3m", "property": "orbital make-up of the electronic states", "method": {"name": "r²SCAN, with Löwdin's projections of the states", "program": "our DFT code", "known_error": "In our tests on 61 crystals, our DFT code and VASP agreed within 0.05 eV on a centre and 1 point on a share nine times in ten, but another choice of orbitals often changes a share by 10 to 60% of itself, and typically moves a centre by 0.1 eV, or by 0.3 for an early metal's d and 0.7 for a metal's p."}, "notes": ["Our DFT code projects the states on free atoms' orbitals, made orthogonal by Löwdin's method, and our own script averages over energy, so counts and shares are approximate.", "A shell's centre is the mean energy of the middle 80% of its filled states, over all its element's atoms, and its marks are the means around their 10% and 90% points. Its count includes its share of the bonds, so a formally empty shell has one too.", "Energies are from the Fermi level, and states are counted down to −17 eV. A shell may have gaps between its marks, so its centre is a mean and needn't be a level. Weight in a distant band can pull a mark far out, and the centre too.", "Densities of states are of both spins, and are converged to about 5%, except beside narrow peaks and in dips. Those at the Fermi level are averaged over about 0.1 eV, so beside a steep edge they take in its tail.", "The rest of the states lies in shells that aren't named, such as most elements' outer s, or in no orbital, as between the atoms. Most metals' empty p shells aren't projected on, so their neighbours' counts and shares take in part of that weight.", "The d shell of Y is wide enough to take in part of the neighbours' states, so its weight in the filled states and at the Fermi level can be too high."], "caution": "The crystal's structure or ground state is in some doubt; see the notes after the results.", "values": {"filled_shells": {"Y 4d": {"electrons_per_atom": 2.1, "centre_eV": null, "lower_mark_eV": null, "upper_mark_eV": -0.3}, "S 3p": {"electrons_per_atom": 4.6, "centre_eV": -5.51, "lower_mark_eV": -6.6, "upper_mark_eV": -4.7}}, "states_at_the_fermi_level_per_eV_per_atom": 0.52, "mean_states_per_eV_per_atom_in_ranges_from_the_fermi_level": {"−1.5 to 0 eV": 0.41, "−0.3 to 0 eV": 0.49, "0 to 0.3 eV": 0.62, "0 to 1.5 eV": 0.63}, "shares_at_the_fermi_level_percent": {"Y 4d": 84, "S 3p": 7, "the rest": 10}, "states_at_the_fermi_level_per_eV_per_atom_of_its_element": {"Y 4d": 0.79, "S 3p": 0.078}}, "structure": {"cell": {"a": 3.855, "c": 47.854}, "sites": [["Y", "3a", 0, 0, 0], ["Y", "6c", 0, 0, 0.1971], ["Y", "6c", 0, 0, 0.4019], ["S", "6c", 0, 0, 0.1018], ["S", "6c", 0, 0, 0.2993]], "relaxed_in": "r²SCAN", "starting_structure": "a calculated one, made by putting other elements into a structure from the Materials Project or the Crystallography Open Database and relaxing it with the learned potential PET-OMat"}, "ground_state": {"method": "r²SCAN", "program": "our DFT code", "energy_above_hull_meV_per_atom": 24, "magnetic_order": "ferromagnetic", "kind_of_order_is_decided_in_this_method": false}, "notes_on_the_results": {"notes": ["Part of Y 4d lies far down, among the s bands, which pull its lower mark down to −10.3 eV, and can pull its centre too, which comes out at −3.30 eV, so neither is given as a value.", "Within 1.5 eV of the Fermi level the density of states, per eV and atom and averaged over about 0.1 eV, is highest (0.77) at the upper end of that range. Within 1.5 eV of the Fermi level it is lowest (0.26) at the lower end of that range.", "The remaining notes are on the crystal's structure and ground state.", "The magnetic order is undecided, since a rougher run with opposed spins, which are slight within the atomic spheres, ended near or below parallel spins and wasn't followed up. DFT often gives a metal weak moments that the real one lacks, so this one's may not be real."]}, "run_times": {"this_property": ["Our DFT code, r²SCAN single point with density of states, 3 runs (9 atoms, 20×20×20 k-mesh for the density of states, spin-polarised): from 3.0 min (16×16×16 k-mesh) to 4.7 min (11×11×11 k-mesh) on 16 vCPUs (AMD EPYC), summing to 11 min."]}}